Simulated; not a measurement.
{"formula": "Sr3RhSb2", "space_group": "Pnma", "property": "electric field gradients and quadrupole couplings", "method": {"name": "r²SCAN+rVV10", "program": "dft", "known_error": "In our tests on 74 crystals, 83 quadrupole couplings of various elements lay typically 10% from the measured ones, and within 25% four times in five, though small ones can be far off."}, "notes": ["The gradients are for atoms at rest. Vzz is the tensor's principal value of largest size. A coupling is the size of eQVzz/h, for the isotope's tabulated quadrupole moment Q (Stone, IAEA, INDC(NDS)-0833, 2021). A site's number counts its element's sites in the structure's order.", "Spin–orbit coupling is left out, which can move the gradients at and beside Sb. In our tests it moved some heavy elements' by next to nothing, and Bi's in Bi₂Se₃ by over half."], "caution": "Some of these results are doubtful; see the notes after them.", "structure": {"cell": {"a": 12.836, "b": 4.524, "c": 12.882}, "sites": [["Sr", "4c", 0.0571, 0.25, 0.1237], ["Sr", "4c", 0.2224, 0.25, 0.7936], ["Sr", "4c", 0.3859, 0.25, 0.048], ["Rh", "4c", 0.1272, 0.25, 0.364], ["Sb", "4c", 0.3002, 0.25, 0.4859], ["Sb", "4c", 0.4801, 0.25, 0.8093]], "relaxed_in": "r²SCAN+rVV10", "starting_structure": "a calculated one from the Alexandria database"}, "values": {"sites": {"Sr1": {"Vzz_1e21_V_per_m2": -3.52, "asymmetry": 0.88, "isotope": "87Sr", "quadrupole_coupling_size_MHz": 26.0, "highest_NQR_line_MHz": 4.04}, "Sr2": {"Vzz_1e21_V_per_m2": -5.85, "asymmetry": 0.43, "isotope": "87Sr", "quadrupole_coupling_size_MHz": 43.1, "highest_NQR_line_MHz": 7.08}, "Sr3": {"Vzz_1e21_V_per_m2": 6.77, "asymmetry": 0.35, "isotope": "87Sr", "quadrupole_coupling_size_MHz": 49.9, "highest_NQR_line_MHz": 8.23}, "Rh": {"Vzz_1e21_V_per_m2": 8.37, "asymmetry": 0.39}, "Sb1": {"Vzz_1e21_V_per_m2": 4.76, "asymmetry": 0.63, "Vzz_axis": "along c", "isotope": "121Sb", "quadrupole_coupling_size_MHz": 62.5, "highest_NQR_line_MHz": 17.6}, "Sb2": {"Vzz_1e21_V_per_m2": 12.6, "asymmetry": 0.91, "Vzz_axis": "along b", "isotope": "121Sb", "quadrupole_coupling_size_MHz": 166, "highest_NQR_line_MHz": 44.5}}}, "ground_state": {"method": "r²SCAN+rVV10", "program": "dft", "energy_above_hull_meV_per_atom": 54, "magnetic_order": "none"}, "notes_on_the_results": {"notes": ["By Löwdin's projections, Sb1's p orbital along the axis of Vzz holds 1.29 electrons, and the two across it 1.31 each on average; Sb2's p orbital along the axis of Vzz holds 1.16 electrons, and the two across it 1.32 each on average. These counts move charge from anions to cations, so they compare only between sites with like neighbours, and to about 0.03 electron. In our tests an imbalance of under 0.2 electron followed the gradient poorly.", "At Sr1, Sr2, Sr3 and Rh, a coarser mesh of k-points may change the gradient by up to a quarter, or by 0.04 × 10²¹ V/m² where it is small.", "Where the asymmetry is near 1, Vzz's sign and axis say little."]}, "run_times": {"this_property": ["r²SCAN+rVV10 single point with electric field gradients, 2 runs (24 atoms): 24 s (264 k-points) and 50 s (126 k-points) on 16 vCPUs.", "r²SCAN+rVV10 single point (24 atoms, 126 k-points): 63 s on 16 vCPUs (Intel Xeon).", "Together these used 37 vCPU-minutes."]}}